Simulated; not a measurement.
{"formula": "CuGePS", "space_group": "R3m", "property": "point defect", "of": {"defect": "Sb on Ge's site"}, "method": {"name": "r²SCAN supercell at one k-point, searched from several starting structures in PBEsol, corrected for its size, and set against HSE06's band edges", "program": "VASP 6.6.1, with our DFT code for the band edges and the permittivity, and pydefect 0.10.1 for the correction", "known_error": "Twenty donors' levels were 0.15 eV from measured ones on average, but the seven deeper than 0.1 eV were 0.4 off and the worst 1.4; formation energies were 0.5 eV off for Schottky and Frenkel pairs, nearly all in halides, and a like calculation of neutral oxygen vacancies was 0.8 eV off; those tests had no host whose gap r²SCAN closes."}, "notes": ["The remaining notes are on the crystal's structure and ground state.", "r²SCAN puts Cu's and Ag's filled d levels too high, so such a compound's gap is typically 0.6 to 1.1 eV too narrow, and can close."], "caution": "Some of these results are doubtful; see the notes after them.", "values": {"host_band_gap_eV": 0.64, "stable_charges": [1, 0], "transition_levels": [{"charges": "+1/0", "above_valence_band_eV": 0.4, "below_conduction_band_eV": 0.24}], "formation_energy_with_fermi_level_at_valence_band_top_eV": {"+1": 1.02, "0": 1.43, "-1": 2.11}, "formation_energy_with_fermi_level_in_mid_gap_eV": 1.34, "growth_for_these_energies": {"favours_the_defect": "most", "chemical_potentials_from_elements_at_0_K_eV": {"Sb": 0.0, "Ge": -0.17}, "in_equilibrium_with": ["elemental Sb", "solid Cu₅Ge₂S₇ (structure by analogy)", "solid Cu₂P₇ from the Materials Project"]}, "unpaired_electrons": {"+1": 0, "0": 1}, "capture_of_a_carrier": {"charge_before": 0, "captures": "hole", "zero_phonon_line_eV": 0.4, "relaxation_energy_eV": 0.15, "mean_phonon_energy_meV": 36, "huang_rhys_factor": 4.3, "classical_barrier_to_nonradiative_capture_eV": 0.1, "emission_peak_if_radiative_eV": 0.25, "emission_width_at_300_K_eV": 0.23}}, "structure": {"cell": {"a": 3.747, "c": 18.463}, "sites": [["Cu", "3a", 0, 0, 0], ["Ge", "3a", 0, 0, 0.4928], ["P", "3a", 0, 0, 0.8798], ["S", "3a", 0, 0, 0.3731]], "relaxed_in": "r²SCAN", "starting_structure": "a calculated one, made by putting other elements into a structure from the Materials Project or the Crystallography Open Database and relaxing it with the learned potential PET-OMat"}, "ground_state": {"method": "r²SCAN", "program": "our DFT code", "energy_above_hull_meV_per_atom": 0, "magnetic_order": "none"}, "notes_on_the_results": {"notes": ["Charges from +1 to −1 were calculated, in a supercell of 48 atoms whose images lie 9.9 Å apart. There, at one mean-value k-point, away from Γ, VASP relaxed nine defect structures with PBEsol, and then, with r²SCAN, the best at each charge that the defect held. A relaxation stops, often at its first step in the second functional, once it is predicted to gain under 4 meV more in the first or 8 meV in the second, and that gain is counted. One that runs out of steps may have up to 50 meV left. The size correction (after Kumagai and Oba) uses a static permittivity of 11.7 to 13.2 by axis, from our DFT code's perturbation theory with r²SCAN. That functional gives this crystal next to no gap, so the permittivity is a rough one, from a coarse k-mesh that avoids the points of high symmetry.", "Aligned by the mean electrostatic potential, HSE06's valence-band top lies 0.53 eV below r²SCAN's, and its conduction-band bottom 0.06 eV above r²SCAN's, whose gap is 0.06 eV with the supercell's settings. Unless it is said below, a deep level stays put while those edges move, so its depth changes by that edge's shift.", "No negative state was found to be stable in the gap (though the crossing (0/−1) lies only 0.04 eV inside the conduction band).", "At a charge of +1, it has 1 S at 2.37 Å and 3 P at 2.53 Å, where Ge had 1 S at 2.21 Å and 3 P at 2.38 Å. At a charge of 0, with one unpaired electron and 59% of the atoms' spin on three P, one S and one Sb, it has 1 S at 2.42 Å and 3 P at 2.61 Å, where Ge had 1 S at 2.21 Å and 3 P at 2.38 Å.", "At a charge of 0 the defect can capture a hole from the valence-band top, which frees 0.40 eV. The atoms then move, by 1.5 amu^½ Å in mass-weighted distance, and give 0.15 eV to phonons, so the emission peaks at 0.25 eV. By the forces that set off that motion, the phonons' mean energy is 36 meV, and so the Huang–Rhys factor is 4.3. That makes the band 0.18 eV wide at half its height in the cold, and 0.23 eV at 300 K. The two states' parabolas cross 0.10 eV up, which is the classical barrier to capture without light. Any error in HSE06's gap passes into these energies. Stiff modes rule the phonons' mean energy, so the Huang–Rhys factor is a lower bound. In our tests in GaN, this method's emission peaks were 0.15 to 0.9 eV too low.", "Not every starting structure settled in the search for a distortion that traps an electron at a charge of +1, so a lower state at a charge of 0 may have been missed.", "The level (+1/0) lies inside r²SCAN's own valence band, and would leave the gap if it moved with that edge to HSE06's. Only the nearest neighbours are listed, so longer bonds may be left out."]}, "run_times": {"this_property": ["Our DFT code, r²SCAN single point, 2 runs (4 atoms): 5 s (108 k-points) and 19 s (2,916 k-points) on 4 vCPUs (AMD EPYC).", "Our DFT code, HSE06 single point with band energies, 2 runs (4 atoms, 196 k-points): 21 s (bands at 1 k-point) and 25 s (bands at 3 k-points) on 16 vCPUs (AMD EPYC).", "Our DFT code, HSE06 single point (4 atoms, 196 k-points): 13 s on 16 vCPUs (AMD EPYC).", "Our DFT code, r²SCAN single point with band energies (4 atoms, 256 k-points, bands at 4 k-points): 6 s on 4 vCPUs (AMD EPYC).", "Our DFT code, r²SCAN DFPT permittivity and Born charges with their ground state (4 atoms, 108 k-points): 81 s on 4 vCPUs (AMD EPYC).", "Our DFT code, r²SCAN DFPT Γ-point phonons with their ground state (4 atoms, 108 k-points): 3.5 min on 4 vCPUs (AMD EPYC).", "pydefect, finite-size charge corrections, 10 runs: 2 to 3 s each on 4 vCPUs, summing to 24 s.", "Its runs, timed or not, include those on the perfect crystal, and any on an element, but not those behind its hull of competing phases."]}}